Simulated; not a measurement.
{"formula": "Fe2Pt3Zn", "space_group": "P4/mmm", "property": "plasma frequency and Fermi velocity", "method": {"name": "r²SCAN", "program": "The DFT code and BoltzTraP2 26.3.1", "known_error": "In our tests on 28 metals, its plasma frequencies missed the measured ones by 13% in the median and were mostly too high, most of all in the magnets Fe and FeSn, at 1.7 and 2.6 times the measured."}, "notes": ["BoltzTraP2 interpolated the bands from 225 irreducible k-points. The sums over the Fermi surface are at 300 K, without spin–orbit coupling. The plasma frequency is Drude's, unscreened. All electrons are taken to have one mean free path λ, which isn't calculated. Correlations that make electrons heavier are left out.", "These are the figures of the magnetic order that is given, and can change much with that order.", "The remaining notes are on the crystal's structure and ground state.", "r²SCAN puts the magnetic metals Cr, Fe and Co too low in energy beside many of their compounds, so one that has been made can seem unstable, most of all where that element is among its competing phases.", "r²SCAN can give a metal moments that are too large, or that the real one lacks, and can choose the wrong order."], "structure": {"cell": {"a": 2.773, "c": 10.923}, "sites": [["Fe", "2g", 0, 0, 0.1676], ["Pt", "1c", 0.5, 0.5, 0], ["Pt", "2h", 0.5, 0.5, 0.3335], ["Zn", "1b", 0, 0, 0.5]], "relaxed_in": "r²SCAN", "starting_structure": "a calculated one from the Alexandria database"}, "values": {"plasma_frequency_eV": 6.43, "rms_fermi_velocity_1e5_m_per_s": 6.89, "resistivity_times_mean_free_path_1e-16_ohm_m2": 9.78, "lowest_plasma_frequency_eV": 6.34, "highest_plasma_frequency_eV": 6.47, "resistivity_times_mean_free_path_along_best_axis_1e-16_ohm_m2": 8.81, "resistivity_times_mean_free_path_along_worst_axis_1e-16_ohm_m2": 12.5, "spin_polarisation_of_current_percent": 46}, "ground_state": {"method": "r²SCAN", "program": "dft", "energy_above_hull_meV_per_atom": 5, "magnetic_order": "ferromagnetic"}, "notes_on_the_results": {"notes": ["The plasma frequency is 6.47 eV in the ab plane and 6.34 along c, with a root mean square of 6.43.", "The resistivity times λ is 8.81 × 10⁻¹⁶ Ω m² in the ab plane and 12.5 along c, with a harmonic mean of 9.78.", "The mean plasma frequency is 5.49 eV for the majority spin and 3.34 eV for the minority spin, which add in squares. In these sums the two spins have 0.13 and 0.34 states per eV and atom, with root-mean-square velocities of 11.3 and 4.19 × 10⁵ m/s. With one relaxation time, the current's spin polarisation is 46%, in favour of the majority spin."]}, "run_times": {"this_property": ["r²SCAN single point with band energies, 3 runs (6 atoms, 1,296 k-points, spin-polarised): from 11 s (bands at 98 k-points) to 20 s (bands at 320 k-points) on 16 vCPUs (AMD EPYC), summing to 42 s.", "BoltzTraP2, band interpolation and Boltzmann transport, 2 runs (6 atoms, 17 bands): 40 s (225 irreducible k-points) and 41 s (98 irreducible k-points) on 4 vCPUs (AMD EPYC).", "Together these used 17 vCPU-minutes."]}}